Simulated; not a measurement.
{"formula": "C20H22Br2I2N8O4S2", "space_group": "P-1", "property": "relaxed structure and formation energy", "method": {"name": "r²SCAN+rVV10", "program": "dft", "known_error": "On molecular and organic crystals with hydrogen in our tests, none with a Hubbard U, it put 14 formation energies 0.1 eV per atom below their measured enthalpies, and made volumes 5% too small, on average. Its competing phases and elements may have used any of our builds. Put on one zero, their energies agreed within 0.13 meV per atom in nine of ten, but about one magnetic run in fifty ended in another state."}, "notes": ["The values with spin–orbit coupling rest on a further run, with no atom moved. All the others leave it out.", "The hull is built from a list of measured and predicted phases of these elements, in the same method. Most of those were relaxed by a learned potential and then loosely by DFT, which in a few left the potential's cell as it was.", "The formation energy leaves out zero-point energy, which matters with so much hydrogen, and in our tests those of compounds rich in N–H bonds lay 0.06 to 0.19 eV per atom below their measured enthalpies.", "The cohesive energy is relative to free atoms, and not to free molecules.", "An organic compound can lie far above the hull and still keep, since its bonds change only over high barriers.", "The groups are judged by their atoms' distances, and leave out bonds to metals.", "A label such as C1 counts that element's sites, in the structure's order.", "Our list of phases has no other structure of this formula, so none was compared.", "In a crystal of molecules, the gap in r²SCAN+rVV10 was typically 35 to 45% narrower than by G₀W₀ in our tests.", "With spin–orbit coupling a gap in r²SCAN+rVV10 is usually too narrow, so it needn't be nearer the real one than the gap without."], "values": {"formation_energy_eV_per_atom": -0.192, "energy_above_hull_meV_per_atom": 239, "cohesive_energy_eV_per_atom": 4.65, "band_gap_eV": 2.46, "gap_is_direct": false, "least_direct_gap_eV": 2.49, "density_g_per_cm3": 2.22, "volume_Å3_per_atom": 11.44, "magnetic_order": "none", "formation_energy_with_spin_orbit_eV_per_atom": -0.191, "band_gap_with_spin_orbit_eV": 2.25, "least_direct_gap_with_spin_orbit_eV": 2.27, "covalent_groups_of_non_metals_per_formula_unit": {"C10H11N4O2S": 2, "I2": 1}, "dimensions_of_bonding": 0, "is_polar": false, "nearest_neighbours_Å": {"H–N": 1.04, "C–H": 1.08, "C–N": 1.33, "C–C": 1.37, "O–S": 1.45, "H–Br": 2.25, "I–I": 2.78}, "neighbours": {"C1 and C3": "1 H at 1.08 to 1.09 Å, 1 N at 1.33 to 1.34 Å and 1 C at 1.37 to 1.39 Å (N–C–C 119 to 124°)", "C2, C4, C6, C7 and C8": "1 H at 1.08 Å and 2 C at 1.37 to 1.39 Å (C–C–C 117 to 120°)", "C5": "3 N (2 at 1.34 and 1 at 1.37 Å)", "C9": "2 C at 1.38 and 1.39 Å and 1 N at 1.46 Å", "C10": "2 C at 1.39 Å (122° apart) and 1 S at 1.77 Å", "H1, H2, H3, H4, H6, H7 and H8": "1 C at 1.08 to 1.09 Å", "H5 and H11": "1 N at 1.04 Å, facing 1 Br at 2.25 to 2.33 Å (N–H···Br 163 to 175°)", "H9": "1 N at 1.04 Å, facing 1 O at 1.87 Å (N–H···O 148°)", "H10": "1 N at 1.04 Å, facing 1 N at 1.87 Å (N–H···N 174°)", "O1 and O2": "1 S at 1.45 to 1.46 Å", "N1": "2 C at 1.33 and 1.34 Å (118° apart)", "N2": "1 H at 1.04 Å and 2 C at 1.34 and 1.37 Å (C–N–C 122°)", "N3": "3 H at 1.04 Å and 1 C at 1.46 Å", "N4": "1 C at 1.34 Å and 1 S at 1.60 Å (C–N–S 122°)", "S": "2 O at 1.45 and 1.46 Å (116° apart), 1 N at 1.60 Å and 1 C at 1.77 Å", "I": "1 I at 2.78 Å and 1 Br at 3.24 Å (I–I–Br 174°)", "Br": "1 H at 2.25 Å (bonded to another atom) and 1 I at 3.24 Å"}, "lowest_mixture_of_other_formulas": [{"formula": "C", "share_of_atoms": 0.3}, {"formula": "NH4Br", "space_group": "P-43m", "share_of_atoms": 0.2, "formation_energy_eV_per_atom": -0.6, "structure_is_from": "the Materials Project"}, {"formula": "NH4I", "space_group": "P4/nmm", "share_of_atoms": 0.2, "formation_energy_eV_per_atom": -0.499, "structure_is_from": "the Materials Project"}, {"formula": "C3H3O3N3", "space_group": "C2/c", "share_of_atoms": 0.133, "formation_energy_eV_per_atom": -0.711, "structure_is_from": "the Materials Project"}, {"formula": "(NH4)2SO4", "space_group": "Pna2_1", "share_of_atoms": 0.125, "formation_energy_eV_per_atom": -0.92, "structure_is_from": "the Materials Project"}, {"formula": "S", "share_of_atoms": 0.025}, {"formula": "N2", "space_group": "P4_2/mnm", "share_of_atoms": 0.017, "formation_energy_eV_per_atom": -0.047, "structure_is_from": "the Materials Project"}], "energy_above_that_mixture_meV_per_atom": 239}, "structure": {"cell": {"a": 5.666, "b": 11.58, "c": 12.349, "alpha": 117.3, "beta": 92.01, "gamma": 104.48}, "sites": [["C", "2i", 0.0088, 0.2851, 0.019], ["C", "2i", 0.0133, 0.7466, 0.105], ["C", "2i", 0.173, 0.6965, 0.1443], ["C", "2i", 0.2299, 0.263, 0.3392], ["C", "2i", 0.2649, 0.5913, 0.9415], ["C", "2i", 0.2705, 0.593, 0.6163], ["C", "2i", 0.3023, 0.3575, 0.2979], ["C", "2i", 0.3433, 0.684, 0.5716], ["C", "2i", 0.4079, 0.2446, 0.4043], ["C", "2i", 0.448, 0.5724, 0.6804], ["H", "2i", 0.0881, 0.1917, 0.8322], ["H", "2i", 0.0369, 0.2054, 0.3219], ["H", "2i", 0.1295, 0.2458, 0.0543], ["H", "2i", 0.0783, 0.5359, 0.6006], ["H", "2i", 0.1471, 0.0978, 0.4265], ["H", "2i", 0.1646, 0.3789, 0.2525], ["H", "2i", 0.2071, 0.711, 0.237], ["H", "2i", 0.21, 0.6983, 0.5173], ["H", "2i", 0.3789, 0.2024, 0.548], ["H", "2i", 0.411, 0.5785, 0.0901], ["H", "2i", 0.4355, 0.0795, 0.4214], ["O", "2i", 0.1, 0.3692, 0.6664], ["O", "2i", 0.4679, 0.632, 0.309], ["N", "2i", 0.11, 0.6388, 0.9002], ["N", "2i", 0.2949, 0.6208, 0.063], ["N", "2i", 0.335, 0.1496, 0.4522], ["N", "2i", 0.3997, 0.5145, 0.8732], ["S", "2i", 0.3548, 0.4452, 0.7251], ["I", "2i", 0.4128, 0.0036, 0.8955], ["Br", "2i", 0.2705, 0.0226, 0.6487]], "relaxed_in": "r²SCAN+rVV10", "before_relaxation": {"source": "a measured one from the Crystallography Open Database", "space_group": "P-1", "cell": {"a": 5.718, "b": 11.644, "c": 12.349, "alpha": 116.7, "beta": 91.71, "gamma": 104.17}, "sites": [["C", "2i", 0.0006, 0.2807, 0.0134], ["C", "2i", 0.0256, 0.7511, 0.1106], ["C", "2i", 0.1837, 0.6995, 0.148], ["C", "2i", 0.2343, 0.2629, 0.3373], ["C", "2i", 0.2676, 0.5931, 0.9441], ["C", "2i", 0.2718, 0.5956, 0.6168], ["C", "2i", 0.3087, 0.3572, 0.2957], ["C", "2i", 0.3463, 0.6865, 0.5719], ["C", "2i", 0.4073, 0.2436, 0.4034], ["C", "2i", 0.4439, 0.5739, 0.6819], ["H", "2i", 0.066, 0.197, 0.832], ["H", "2i", 0.068, 0.211, 0.321], ["H", "2i", 0.11, 0.248, 0.043], ["H", "2i", 0.119, 0.546, 0.605], ["H", "2i", 0.17, 0.1, 0.429], ["H", "2i", 0.194, 0.38, 0.261], ["H", "2i", 0.218, 0.719, 0.223], ["H", "2i", 0.238, 0.701, 0.523], ["H", "2i", 0.369, 0.194, 0.53], ["H", "2i", 0.41, 0.58, 0.091], ["H", "2i", 0.425, 0.091, 0.428], ["O", "2i", 0.0944, 0.3788, 0.6731], ["O", "2i", 0.4847, 0.6336, 0.3102], ["N", "2i", 0.1137, 0.6425, 0.9044], ["N", "2i", 0.3016, 0.6227, 0.0655], ["N", "2i", 0.3318, 0.1485, 0.4516], ["N", "2i", 0.3981, 0.5151, 0.8744], ["S", "2i", 0.3477, 0.4478, 0.7272], ["I", "2i", 0.4133, 0.0027, 0.8969], ["Br", "2i", 0.2653, 0.0191, 0.6464]]}}, "measured": ["Measured at 100 K: a = 5.718 Å, b = 11.644 Å, c = 12.349 Å, α = 116.70°, β = 91.71° and γ = 104.17° (Pan et al., CrystEngComm, 2015; COD 7221745). The relaxed volume is 2.3% smaller. In the measured cell, the relaxed fractional coordinates put every atom but H within 0.12 Å of its measured place, and every H within 0.24 Å. A measured place of H is often rough, above all where it was found with X-rays, which hardly see H and put it too near the atom that it is bonded to."], "notes_on_the_results": {"notes": ["DFT reaches this structure both by itself and after a learned potential has taken the relaxation's first steps. No distortion of lower symmetry was looked for, except any that an order of spins or orbitals brings, so the crystal may be unstable against one.", "The strongest bonds, judged by their lengths, form separate C₁₀H₁₁O₂N₄S and I₂ groups and single Br atoms, and the shortest contact between those is H–O at 1.87 Å. That joins two of one kind of part, and not parts of different kinds. Between atoms other than H it is O–N at 2.80 Å.", "The formation energy is relative to graphite, H₂ molecules, O₂ molecules, N₂ molecules, orthorhombic S₈, solid I₂ and solid Br₂.", "No moments survive from a start with parallel spins.", "The band gap is indirect, from the zone-boundary point k = (0.5, 0, 0) to the zone-boundary point k = (0, 0.5, −0.5). The least direct gap lies at the zone-boundary point k = (0.5, 0, 0). Here k is in the reciprocal axes of the conventional cell."]}, "run_times": {"relaxation_and_ground_state": ["The learned potential PET-MAD, first guess at the structure, which DFT may not use (60 atoms): 26 s on 4 vCPUs (Intel Xeon).", "r²SCAN+rVV10 single point, 3 runs (60 atoms): from 11 s (12 k-points) to 42 s (16 k-points, spin-polarised) on 16 vCPUs (Intel Xeon), summing to 84 s.", "r²SCAN+rVV10 relaxation, 5 runs (60 atoms): from 13 s (12 k-points, 6 steps) to 92 s (16 k-points, 15 steps) on 16 vCPUs, summing to 3.5 min.", "r²SCAN+rVV10 single point with band energies, 2 runs (60 atoms, 16 k-points): 46 s (bands at 81 k-points) and 58 s (bands at 29 k-points) on 16 vCPUs (Intel Xeon).", "r²SCAN+rVV10+SOC single point with band energies, 2 runs (60 atoms, 12 k-points): 50 s (bands at 12 k-points) and 91 s (with a search for the band edges over many further k-points) on 16 vCPUs (Intel Xeon).", "Together these used 2.4 vCPU-hours."]}}